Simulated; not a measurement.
{"formula": "C7H5ClO3", "space_group": "P2_1/c", "property": "orbital make-up of the electronic states", "method": {"name": "r²SCAN+rVV10, with Löwdin's projections of the states", "program": "our DFT code", "known_error": "In our tests on 61 crystals, our DFT code and VASP agreed within 0.05 eV on a centre and 1 point on a share nine times in ten, but another choice of orbitals often changes a share by 10 to 60% of itself, and typically moves a centre by 0.1 eV, or by 0.3 for an early metal's d and 0.7 for a metal's p."}, "notes": ["Our DFT code projects the states on free atoms' orbitals, made orthogonal by Löwdin's method, and our own script averages over energy, so counts and shares are approximate.", "A shell's centre is the mean energy of the middle 80% of its filled states, over all its element's atoms, and its marks are the means around their 10% and 90% points. Its count includes its share of the bonds, so a formally empty shell has one too.", "Energies are from the valence-band top, and states are counted down to −12 eV. A shell may have gaps between its marks, so its centre is a mean and needn't be a level. Weight in a distant band can pull a mark far out, and the centre too.", "The shares of the highest filled and the lowest empty state are means over any states that are degenerate with them. Those within 0.3 eV can differ, since a flatter band nearby can outweigh that state.", "The rest of the states lies in shells that aren't named, such as most elements' outer s, or in no orbital, as between the atoms.", "The remaining notes are on the crystal's structure and ground state.", "In a crystal of molecules, the gap in r²SCAN+rVV10 was typically 35 to 45% narrower than by G₀W₀ in our tests."], "caution": "Some of these results are doubtful; see the notes after them.", "values": {"filled_shells": {"C 2p": {"electrons_per_atom": 2.6, "centre_eV": -5.32, "lower_mark_eV": -9.9, "upper_mark_eV": -1.0}, "H 1s": {"electrons_per_atom": 0.6, "centre_eV": -6.76, "lower_mark_eV": -10.7, "upper_mark_eV": -3.7}, "O 2p": {"electrons_per_atom": 4.7, "centre_eV": -4.98, "lower_mark_eV": -9.5, "upper_mark_eV": -1.9}, "Cl 3p": {"electrons_per_atom": 5.1, "centre_eV": -3.3, "lower_mark_eV": -6.7, "upper_mark_eV": -1.5}}, "shares_within_0.3_eV_of_the_valence_band_top_percent": {"C 2p": 77, "O 2p": 21, "Cl 3p": 1, "the rest": 1}, "shares_within_0.3_eV_of_the_conduction_band_bottom_percent": {"C 2p": 74, "O 2p": 19, "Cl 3p": 3, "the rest": 4}, "shares_of_the_highest_filled_state_percent": {"C 2p": 79, "O 2p": 20, "the rest": 1}, "shares_of_the_lowest_empty_state_percent": {"C 2p": 73, "O 2p": 17, "Cl 3p": 3, "the rest": 6}}, "structure": {"cell": {"a": 3.639, "b": 14.451, "c": 12.592, "beta": 95.91}, "sites": [["C", "4e", 0.028, 0.2283, 0.0104], ["C", "4e", 0.0543, 0.2, 0.4365], ["C", "4e", 0.0864, 0.7141, 0.1714], ["C", "4e", 0.131, 0.6447, 0.5197], ["C", "4e", 0.2467, 0.7011, 0.7025], ["C", "4e", 0.2349, 0.1133, 0.4679], ["C", "4e", 0.2644, 0.6325, 0.6267], ["H", "4e", 0.0604, 0.0956, 0.2879], ["H", "4e", 0.1366, 0.2388, 0.0928], ["H", "4e", 0.1507, 0.5896, 0.4625], ["H", "4e", 0.3518, 0.69, 0.7851], ["H", "4e", 0.4942, 0.0442, 0.5801], ["O", "4e", 0.0692, 0.6494, 0.2468], ["O", "4e", 0.2679, 0.0497, 0.4022], ["O", "4e", 0.3634, 0.1052, 0.5688], ["Cl", "4e", 0.4559, 0.5268, 0.6663]], "relaxed_in": "r²SCAN+rVV10", "starting_structure": "a measured one from the Crystallography Open Database"}, "ground_state": {"method": "r²SCAN+rVV10", "program": "our DFT code", "energy_above_hull_meV_per_atom": 192, "magnetic_order": "none"}, "notes_on_the_results": {"notes": ["What a shell has below the lowest energy that is counted, as in the 2s bands of N, O and F, is left out, so its count can be short. That limit may run through a band here, so the marks and centres of H 1s may depend on it."]}, "run_times": {"this_property": ["Our DFT code, r²SCAN+rVV10 single point with density of states (64 atoms, 63 k-points, 300-point k-mesh for the density of states): 4.5 min on 16 vCPUs (Intel Xeon)."]}}